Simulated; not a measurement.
{"formula": "Sr4LaMn5O15", "space_group": "C2/m", "property": "refractive index and optical absorption", "method": {"name": "r²SCAN+U by independent particles, moved to HSE06's gap, without excitons, local fields, phonons or spin–orbit coupling", "program": "dft", "known_error": "We have no test on magnets, and in our tests on 54 other crystals with direct gaps over 1.2 eV, it missed the refractive index measured below the gap by 3% on average."}, "notes": ["HSE06 can hold up moments and open a false gap in a compound that is really a metal, as many with one d electron or a mixed valence are.", "The onsets share the error of HSE06's gap. In our tests on 44 magnetic insulators of 3d metals, HSE06 missed the measured gap, mostly an edge of absorption, by 0.7 eV on average, and was usually too wide.", "The remaining notes are on the crystal's structure and ground state.", "In our tests on oxides, the gap in r²SCAN with a U missed measured ones by 0.5 eV on average, and was about as often too wide as too narrow.", "r²SCAN+U can choose the wrong magnetic order, or give one to a crystal that really has none."], "caution": "Some of these results are doubtful; see the notes after them.", "values": {"refractive_index_at_long_wavelengths": 3.77, "electronic_permittivity": 16.7, "refractive_index_at_589_nm": 2.29, "refractive_index_at_589_nm_by_polarisation": {"at 45° from b": 0.3, "at 24° from a": 3.28, "another way at 45° from b": 3.29}, "birefringence_at_long_wavelengths": 3.346, "birefringence_at_589_nm": 2.986, "abbe_number": null, "onset_of_direct_absorption_at_1_per_μm_eV": 0.98, "onset_above_band_gap_eV": 0.19, "onset_of_direct_absorption_at_10_per_μm_eV": 0.98, "direct_absorption_at_589_nm_per_μm": 23, "efficiency_of_an_ideal_solar_cell_0.5_μm_thick_by_direct_absorption_percent": 22.9}, "structure": {"cell": {"a": 16.126, "b": 5.431, "c": 6.623, "beta": 105.18}, "sites": [["Sr", "4i", 0.2006, 0, 0.7996], ["Sr", "4i", 0.3996, 0, 0.5979], ["La", "2a", 0, 0, 0], ["Mn", "2c", 0, 0, 0.5], ["Mn", "4i", 0.201, 0, 0.3023], ["Mn", "4i", 0.399, 0, 0.0995], ["O", "2b", 0, 0.5, 0], ["O", "4f", 0.25, 0.25, 0.5], ["O", "4i", 0.0983, 0, 0.3947], ["O", "4i", 0.2998, 0, 0.1975], ["O", "8j", 0.0486, 0.2456, 0.7025], ["O", "8j", 0.1461, 0.249, 0.0954]], "relaxed_in": "r²SCAN+U (U = 1.7 eV on Mn)", "starting_structure": "a calculated one from the Alexandria database"}, "ground_state": {"method": "r²SCAN+U", "program": "dft", "energy_above_hull_meV_per_atom": 13, "magnetic_order": "antiferromagnetic"}, "notes_on_the_results": {"notes": ["Every transition is moved up by 0.51 eV, which makes the least direct gap 0.98 eV, as in HSE06. The band gap in HSE06 is 0.79 eV, and without phonons nothing is absorbed between the two. The calculated cell, of 50 atoms, is nearly 10 copies of a smaller one, whose bands it folds together, so the least direct gap here may be an indirect gap of that smaller cell.", "The transition across r²SCAN+U's least direct gap is allowed: its Kane energy 2|p|²/m is 2.73 eV, as a mean over polarisations.", "Up to 8 eV, the mean ε₂, smoothed by 0.1 eV, has peaks of 53 at 1.1 eV, 3.9 at 3.0 eV and 7.7 at 4.9 eV.", "Light of 589 nm lies above the direct gap, so the index there is the real part of a complex one, which we haven't tested and which can change fast with the wavelength. The mean index doesn't rise from 656 nm to 486, where it is 2.15 and 1.96, so it has no Abbe number.", "The mean indices, the absorption, its onsets and the efficiency are from n and k averaged over the three principal polarisations, whose permittivities are the eigenvalues of the complex tensor. The electronic permittivity is the mean of those eigenvalues in the static limit, and so needn't be the mean index squared. At 589 nm the three polarisations have indices of 0.30, 3.28 and 3.29, and coefficients 4πk/λ of 57, 6.8 and 6.4 per μm. Where the polarisations differ much, a real film or powder can be far from their mean, depending on its grains' size and orientation. For the first polarisation, ε₁ is negative, and a flat face would reflect 86% of the light, so the coefficient says how fast light dies away inside the crystal, and not how much of a beam is absorbed. Strong transitions at lower photon energies push at least one polarisation's ε₁ near or below zero there. Local fields and those transitions' lifetimes would move and weaken that resonance, so the values at this wavelength are only rough.", "Sunlight (AM1.5G) offers 55.0 mA/cm² above the band gap of 0.79 eV, of which a film 500 nm thick on a mirror, with no reflection at its front, absorbs 49.1 by direct transitions. With only the radiative loss of a perfect absorber with that gap, a film's efficiency would be 22.9%. That is as uncertain as the absorption near the edge.", "The shift exceeds the gap that it corrects, so the strength of the absorption near the edge is uncertain. Where that absorption is strong, the index is uncertain too, even at long wavelengths. In a magnet one shift for all transitions is crude, and those within an ion's own shell, which colour many such crystals, are missing. Its magnetic order, with its orbitals, has less symmetry than the given structure, and so adds to any difference between polarisations. Domains, or warmth, would average that part out. r²SCAN+U misplaces the f levels of La, so the transitions from or to them are unreliable.", "The remaining notes are on the crystal's structure and ground state.", "In its magnetic order, a distortion strains the crystal by up to 1.2% and shifts atoms by up to 0.03 Å, which is averaged out in the structure that is given."]}, "run_times": {"this_property": ["HSE06 single point with band energies, 4 runs (50 atoms, 18 k-points, spin-polarised): from 97 s (bands at 8 k-points) to 2.2 min (bands at 15 k-points) on 32 vCPUs (AMD EPYC), summing to 7.5 min.", "PBEsol+U single point (50 atoms, 6 k-points, spin-polarised): 20 s on 4 vCPUs (AMD EPYC).", "HSE06 single point (50 atoms, 18 k-points, spin-polarised): 57 s on 32 vCPUs (AMD EPYC).", "r²SCAN+U single point with independent-particle optics (50 atoms, 72 k-points, 460 bands, k·p interpolation between the k-points, spin-polarised): 8.7 min on 16 vCPUs (AMD EPYC).", "r²SCAN+U single point with independent-particle optics (50 atoms, 72 k-points, 1 k-point for the optics, 170 empty bands, spin-polarised): 2.5 min on 16 vCPUs (AMD EPYC).", "Together these used 7.5 vCPU-hours."]}}